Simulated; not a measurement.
{"title": "SiH₂I₂(g) → SiH₂I* + I*, at two bonded surface atoms (bare Ge and bare Ge) on otherwise H-covered Ge(110)", "sort": "dissociative adsorption", "process": "epitaxy on Ge from the vapour, or its doping, pretreatment or contamination", "equation": "SiH₂I₂(g) → SiH₂I* + I*", "surface": "H-covered Ge(110): unreconstructed. Each dangling bond bears H, except at the reacting site. The site is two bonded surface atoms (Ge and Ge), which are bare. What it costs to uncover a site isn't counted. In the equation, * marks a group on the surface.", "molecules": ["diiodosilane"], "series": [{"series": "dissociative adsorption, as the reaction changes (crystal: Ge; face: (110); cover of the other sites: H; at two bonded surface atoms (bare Ge and bare Ge))", "what_changes": "the reaction", "here": "SiH₂I₂(g) → SiH₂I* + I*"}, {"series": "dissociative adsorption, as the crystal changes (reaction: SiH₂I₂(g) → SiH₂I* + I*; face: (110); cover of the other sites: H; site: two bonded surface atoms)", "what_changes": "the crystal", "here": "Ge, at two bonded surface atoms (bare Ge and bare Ge)"}, {"series": "dissociative adsorption, as the face changes (reaction: SiH₂I₂(g) → SiH₂I* + I*; crystal: Ge; cover of the other sites: H)", "what_changes": "the face", "here": "(110), at two bonded surface atoms (bare Ge and bare Ge)"}], "method": {"slab": "The slab has 5 atomic layers, and was built at the bulk's r²SCAN+rVV10 lattice constants. Its lowest layer is held, as is the underside's ending of H. The top's reconstruction and cover were chosen, and weren't tested against others. For this record DFT relaxed all but the 24 held atoms of the slab's 82 (Ge₆₀H₂₂), in a periodic cell of 12.00 by 11.31 Å at 90° (1.36 nm²) that is 27.5 Å high.", "dft": "Plane-wave PAW DFT in our DFT code, with a cutoff of 510 eV (around which the plane waves fade out), a 2×2 mesh of k-points shifted from Γ by 0.5 and 0.5 of a step, Gaussian smearing of 0.02 eV and a dipole correction. Each gas is one molecule in a box, at the same cutoff. Structures were converged on r²SCAN+rVV10's own forces, to 0.03 eV/Å unless a doubt says otherwise, by our optimiser, in which a learned potential only chooses the next point. Each energy is then a single point with a search for lower electronic states, magnetic ones included. The values in HSE06-D3(BJ), rev-vdW-DF2 and RPBE are such single points on r²SCAN+rVV10's structures, and not those methods' own minima or saddles. RPBE has no dispersion term, so can put a state that dispersion binds, as it does a large adsorbed molecule, far too high.", "search": "Paths were searched with the potential PET-MAD (PET-MAD-S 1.6, learned from r²SCAN without spin), with D3(BJ) added. From 2 choices of reacting atoms it relaxed 112 poses with the bonds half made, tried to climb from 18 of them to saddles, and drove the bonds from 10 other starts, and found 7 paths, repeats included. 3 of the lowest paths were then tried in DFT. The record gives one that runs downhill from the gas if there is one, and otherwise the lowest, preferring those without side reactions. Each saddle has a negative curvature in DFT, and was followed down on both sides. A lower path, or another reaction altogether, may exist. Any barrier between the gas and the path's start wasn't searched for in DFT.", "clusters": "A value “on a cluster” is the slab's in HSE06-D3(BJ), plus the named method's less HSE06-D3(BJ)'s on H14Ge6I2Si, which is cut from each structure around the reacting atoms, with H on its 10 cut bonds. A gas is its own cluster. Those runs are our DFT code's, all-electron and scalar-relativistic, with the functionals in x2c-TZVPPall with added diffuse functions, and with no counterpoise correction. Whatever the cluster leaves out, such as most of a molecule's binding by dispersion, stays the hybrid's. As a test of the cut, the change from r²SCAN+rVV10 to HSE06-D3(BJ) in the barrier differs by 0.01 eV between cluster and slab, or 4% of that value.", "zero_point_terms": "They are harmonic, from the vibrations of 13 atoms at and around the reacting bonds, with all the others held. Each is for r²SCAN+rVV10's own states, and needn't suit a method whose value is between others.", "warnings": "The optimiser's points go through the program's interface for dynamics, which can warn of a trajectory's energy whenever the search jumps to an unrelated structure. A real change of electronic state at a given structure shows against its single point, and is then listed as a doubt."}, "known_errors": ["This sort of step missed our check against measurements. Against 3 measured activation energies of hydrides' and HCl's sticking on Si(001) and Ge(001), with zero-point terms added and the lowest of our mechanisms for each, r²SCAN+rVV10 was off by 0.33 eV on average (98% of their mean size), and too low in each. On the same structures the error was 0.26 eV (77%) in HSE06-D3(BJ), 0.21 eV (62%) in rev-vdW-DF2, 0.19 eV (57%) in RPBE. An apparent activation energy of sticking is only a rough measure of the saddle's energy from the gas.", "In 94 random steps of this kind, a second search with two to four times the tries found a path more than 0.1 eV lower, or one with no barrier, in 6, where barriers averaged 1.0 eV. Six slower ones hadn't ended, and neither search can find a mechanism that wasn't among its routes.", "On our structures, mostly of non-metals, VASP's single points repeated 133 of r²SCAN+rVV10's barriers to 0.008 eV on average (1% of their mean size), and 159 reaction energies to 0.012 eV (1%). A finer k-mesh moved such values by under 0.01 eV on average (under 1%), and by 0.17 eV at most.", "Energies are electronic ones, extrapolated to no smearing, with no zero-point, thermal or entropy terms and no spin–orbit coupling. They hold for this slab and coverage, and the slab's size wasn't varied for this case."], "reacting_bonds": {"site_and_mechanism": "SiH₂I goes to a surface Ge atom and I to the other", "bonds_to_form": ["Si83–Ge8", "I84–Ge4"], "bonds_to_break": ["Si83–I84"]}, "outcome": "One saddle was found on the path.", "values": [{"quantity": "barrier", "definition": "The energy of the saddle less that of the path's start.", "eV": {"r²SCAN+rVV10": 0.14, "HSE06-D3(BJ)": 0.14, "rev-vdW-DF2": 0.22, "RPBE": 0.23, "ωB97M-V on a cluster": 0.24}, "agreement": "The slab's 3 methods with dispersion span 0.08 eV, or 57% of r²SCAN+rVV10's value.", "zero_point_term_to_add_eV": {"r²SCAN+rVV10": -0.01}}, {"quantity": "saddle's energy from the gas", "definition": "The energy of the saddle less that of the reactants apart. It's negative where the saddle lies below the gas's level.", "eV": {"r²SCAN+rVV10": -0.43, "HSE06-D3(BJ)": -0.66, "rev-vdW-DF2": -0.26, "RPBE": 0.44, "ωB97M-V on a cluster": -0.48}, "agreement": "The slab's 3 methods with dispersion agree on the sign, and span 0.40 eV, or 93% of r²SCAN+rVV10's value. RPBE, without dispersion, has the opposite sign to r²SCAN+rVV10.", "zero_point_term_to_add_eV": {"r²SCAN+rVV10": 0.0}}, {"quantity": "reverse barrier", "definition": "The energy of the saddle less that of the path's end.", "eV": {"r²SCAN+rVV10": 1.67, "HSE06-D3(BJ)": 1.79, "rev-vdW-DF2": 1.45, "RPBE": 1.2, "ωB97M-V on a cluster": 1.88}, "agreement": "The slab's 3 methods with dispersion span 0.34 eV, or 20% of r²SCAN+rVV10's value.", "zero_point_term_to_add_eV": {"r²SCAN+rVV10": -0.03}}, {"quantity": "largest rise", "definition": "Each method's own largest rise from one state to a later one, between the reactants and the products, among the states that it calculated. In r²SCAN+rVV10 it's from the path's start to the saddle.", "eV": {"r²SCAN+rVV10": 0.14, "HSE06-D3(BJ)": 0.14, "rev-vdW-DF2": 0.22, "RPBE": 0.44, "ωB97M-V on a cluster": 0.24}, "agreement": "The slab's 3 methods with dispersion span 0.08 eV, or 57% of r²SCAN+rVV10's value.", "zero_point_term_to_add_eV": {"r²SCAN+rVV10": -0.01}}, {"quantity": "adsorption energy", "definition": "The energy of the path's start less that of the reactants apart. It's negative where the gas binds, before it reacts. Only places near the reacting sites were searched.", "eV": {"r²SCAN+rVV10": -0.57, "HSE06-D3(BJ)": -0.8, "rev-vdW-DF2": -0.48, "RPBE": 0.21, "ωB97M-V on a cluster": -0.72}, "agreement": "The slab's 3 methods with dispersion agree on the sign, and span 0.32 eV, or 56% of r²SCAN+rVV10's value. RPBE, without dispersion, has the opposite sign to r²SCAN+rVV10.", "zero_point_term_to_add_eV": {"r²SCAN+rVV10": 0.01}}, {"quantity": "reaction energy", "definition": "The energy of the path's end less that of the reactants apart. It's negative where the step releases energy. The product is the minimum in which this path ends, and may not be the lowest.", "eV": {"r²SCAN+rVV10": -2.11, "HSE06-D3(BJ)": -2.45, "rev-vdW-DF2": -1.71, "RPBE": -0.76, "ωB97M-V on a cluster": -2.36}, "agreement": "The slab's 3 methods with dispersion agree on the sign, and span 0.74 eV, or 35% of r²SCAN+rVV10's value. RPBE, without dispersion, has the same sign as r²SCAN+rVV10.", "zero_point_term_to_add_eV": {"r²SCAN+rVV10": 0.03}}], "rate_constants": {"about": "log₁₀ of rates in s⁻¹ over one saddle at one site, by harmonic transition-state theory. Each takes its method's energies, and r²SCAN+rVV10's quantum vibrations of the atoms that the zero-point terms cover, with those under 50 cm⁻¹ raised to that. The spread is that of the methods with dispersion. It isn't the whole error, since tunnelling, other paths, anharmonic motion and the other atoms' entropy are left out. None is given where a barrier is too low for the theory, or from a molecule that the method binds by under 3kT. They haven't been checked against measurements, and aren't rates of growth or etching.", "tables": [{"of": "From the gas over the saddle. It's for a free site and an ideal gas at 1 Torr, and holds while adsorbed molecules mostly desorb again. None is given where they would mostly fill the site.", "rates": [{"celsius": 300, "log10_per_second": {"r²SCAN+rVV10": 3.1, "HSE06-D3(BJ)": null, "rev-vdW-DF2": 1.5, "RPBE": -4.6, "ωB97M-V on a cluster": 3.5}}, {"celsius": 400, "log10_per_second": {"r²SCAN+rVV10": 2.6, "HSE06-D3(BJ)": 4.3, "rev-vdW-DF2": 1.3, "RPBE": -3.9, "ωB97M-V on a cluster": 3.0}, "spread_in_decades": 3.0}, {"celsius": 500, "log10_per_second": {"r²SCAN+rVV10": 2.3, "HSE06-D3(BJ)": 3.8, "rev-vdW-DF2": 1.2, "RPBE": -3.3, "ωB97M-V on a cluster": 2.6}, "spread_in_decades": 2.6}]}, {"of": "From the path's start over the saddle. The molecule can desorb instead, so this doesn't rank gases by how readily they react.", "rates": [{"celsius": 300, "log10_per_second": {"r²SCAN+rVV10": 10.8, "HSE06-D3(BJ)": 10.8, "rev-vdW-DF2": 10.0, "RPBE": null, "ωB97M-V on a cluster": 9.9}, "spread_in_decades": 0.9}, {"celsius": 400, "log10_per_second": {"r²SCAN+rVV10": 10.9, "HSE06-D3(BJ)": 10.9, "rev-vdW-DF2": 10.3, "RPBE": null, "ωB97M-V on a cluster": 10.2}, "spread_in_decades": 0.7}, {"celsius": 500, "log10_per_second": {"r²SCAN+rVV10": 11.1, "HSE06-D3(BJ)": 11.1, "rev-vdW-DF2": 10.5, "RPBE": null, "ωB97M-V on a cluster": 10.4}, "spread_in_decades": 0.7}]}, {"of": "Backwards from the path's end over the saddle.", "rates": [{"celsius": 300, "log10_per_second": {"r²SCAN+rVV10": -2.0, "HSE06-D3(BJ)": -3.0, "rev-vdW-DF2": -0.1, "RPBE": 2.2, "ωB97M-V on a cluster": -3.8}, "spread_in_decades": 3.7}, {"celsius": 400, "log10_per_second": {"r²SCAN+rVV10": 0.2, "HSE06-D3(BJ)": -0.7, "rev-vdW-DF2": 1.8, "RPBE": 3.7, "ωB97M-V on a cluster": -1.4}, "spread_in_decades": 3.2}, {"celsius": 500, "log10_per_second": {"r²SCAN+rVV10": 1.8, "HSE06-D3(BJ)": 1.0, "rev-vdW-DF2": 3.2, "RPBE": 4.9, "ωB97M-V on a cluster": 0.5}, "spread_in_decades": 2.7}]}]}, "states": {"about": "All of these are r²SCAN+rVV10's, unless a key names another method. An atom's number is its place in the cell, and a bonded neighbour is any atom within about 1.3 times the sum of the covalent radii, which at a saddle can be a mere contact. Energies count from the surface before the step, with any arriving gas far away. An imaginary wavenumber is from DFT's curvature along a direction that the optimiser's model gave, so its size is a lower limit. Stiff vibrations are the harmonic ones above 1300 cm⁻¹, of the atoms around the reacting bonds alone. Bader's charges are left out where their basins were doubtful, and on a slab with covalent bonds between like atoms, where their signs can mislead. Löwdin's are on another scale, and are too positive by the electrons that their orbitals miss, as their mean shows. A slab's gap and edges are those of the whole thin slab at its k-points, surface states and underside included, so they aren't the material's own. Those points omit Γ, so they can overstate even the slab's gap, and serve only to compare states. Where a molecule has no bound empty level, its LUMO is a state of its box. The dipole is the whole cell's, and is positive where its positive end is on top.", "in_order": [{"state": "the surface before the step", "is": "a minimum", "stiff_vibrations_per_cm": [2015, 2043], "bonded_neighbours_Å": {"Ge4": "Ge8 2.43, Ge7 2.43, Ge16 2.43", "Ge8": "Ge4 2.43, Ge5 2.50, Ge20 2.57"}, "loewdin_charges_e": {"Ge4": 0.18, "Ge8": -0.08, "mean of all atoms": 0.03}, "gap_eV": {"r²SCAN+rVV10": 0.98, "HSE06-D3(BJ)": 1.33}, "band_edges_from_the_vacuum_eV": {"r²SCAN+rVV10": {"highest_filled": -5.0, "lowest_empty": -4.02}, "HSE06-D3(BJ)": {"highest_filled": -5.14, "lowest_empty": -3.81}}, "dipole_e_Å": -0.06}, {"state": "the arriving gas", "is": "a molecule of SiH₂I₂", "lengths_Å": {"Si83–I84": 2.44}, "stiff_vibrations_per_cm": [2246, 2263], "bonded_neighbours_Å": {"Si83": "H86 1.48, H87 1.48, I84 2.44, I85 2.44", "I84": "Si83 2.44"}, "loewdin_charges_e": {"Si83": 0.59, "I84": -0.1, "mean of all atoms": 0.06}, "homo_lumo_gap_eV": {"r²SCAN+rVV10": 4.9, "HSE06-D3(BJ)": 5.47}}, {"state": "the path's start", "is": "a minimum", "energy_eV": -0.57, "lengths_Å": {"Si83–Ge8": 3.58, "I84–Ge4": 3.01, "Si83–I84": 2.49}, "stiff_vibrations_per_cm": [1999, 2026, 2257, 2291], "bonded_neighbours_Å": {"Ge4": "Ge7 2.44, Ge16 2.45, Ge8 2.46, I84 3.01", "Ge8": "Ge4 2.46, Ge5 2.49, Ge20 2.51", "Si83": "H86 1.47, H87 1.47, I85 2.44, I84 2.49", "I84": "Si83 2.49, Ge4 3.01"}, "loewdin_charges_e": {"Ge4": 0.14, "Ge8": -0.17, "Si83": 0.58, "I84": 0.09, "mean of all atoms": 0.03}, "gap_eV": {"r²SCAN+rVV10": 1.39, "HSE06-D3(BJ)": 1.75}, "dipole_e_Å": 0.22}, {"state": "the saddle", "is": "a saddle", "energy_eV": -0.43, "lengths_Å": {"Si83–Ge8": 2.87, "I84–Ge4": 2.79, "Si83–I84": 2.59}, "angles_deg": {"I84–Si83–Ge8": 81, "Si83–I84–Ge4": 90}, "imaginary_wavenumber_per_cm": 49, "stiff_vibrations_per_cm": [2014, 2038, 2217, 2273], "bonded_neighbours_Å": {"Ge4": "Ge16 2.43, Ge8 2.44, Ge7 2.44, I84 2.79", "Ge8": "Ge4 2.44, Ge5 2.47, Ge20 2.47, Si83 2.87", "Si83": "H87 1.47, H86 1.47, I85 2.52, I84 2.59, Ge8 2.87", "I84": "Si83 2.59, Ge4 2.79"}, "loewdin_charges_e": {"Ge4": 0.13, "Ge8": -0.15, "Si83": 0.54, "I84": 0.15, "mean of all atoms": 0.03}, "gap_eV": {"r²SCAN+rVV10": 1.57, "HSE06-D3(BJ)": 1.96}, "dipole_e_Å": -0.27}, {"state": "the path's end", "is": "a minimum", "energy_eV": -2.11, "lengths_Å": {"Si83–Ge8": 2.4, "I84–Ge4": 2.58, "Si83–I84": 4.15}, "stiff_vibrations_per_cm": [2050, 2064, 2207, 2233], "bonded_neighbours_Å": {"Ge4": "Ge7 2.43, Ge8 2.44, Ge16 2.44, I84 2.58", "Ge8": "Si83 2.40, Ge4 2.44, Ge5 2.44, Ge20 2.45", "Si83": "H86 1.48, H87 1.48, Ge8 2.40, I85 2.46", "I84": "Ge4 2.58"}, "loewdin_charges_e": {"Ge4": 0.14, "Ge8": -0.04, "Si83": 0.45, "I84": -0.13, "mean of all atoms": 0.03}, "gap_eV": {"r²SCAN+rVV10": 2.04, "HSE06-D3(BJ)": 2.41}, "dipole_e_Å": -0.26}]}, "structures": {"about": "Positions in Å of the reacting groups and the atoms that hold them, with the vacuum along +z. The slab is periodic in its plane, so two bonded atoms may be printed a cell apart. The minima and saddles are r²SCAN+rVV10's.", "the path's start": "Ge4 2.17 4.56 14.92; Ge5 5.91 4.33 15.20; Ge7 0.00 5.67 15.14; Ge8 4.08 5.97 15.59; Ge16 2.02 2.80 13.22; Ge20 3.98 7.01 13.30; Si83 2.70 5.01 18.75; I84 1.84 3.03 17.50; I85 2.04 4.74 21.08; H86 4.16 5.00 18.65; H87 2.03 6.19 18.17", "the saddle": "Ge4 2.09 4.46 14.92; Ge5 5.91 4.30 15.19; Ge7 -0.03 5.65 15.15; Ge8 4.02 5.86 15.44; Ge16 2.00 2.75 13.20; Ge20 4.02 7.07 13.29; Si83 3.39 5.78 18.24; I84 2.33 3.53 17.53; I85 2.89 5.43 20.69; H86 4.86 5.82 18.31; H87 2.54 6.95 17.96", "the path's end": "Ge4 2.01 4.33 15.13; Ge5 6.00 4.26 15.21; Ge7 -0.02 5.68 15.18; Ge8 4.03 5.69 15.22; Ge16 2.00 2.79 13.23; Ge20 4.00 7.10 13.22; Si83 3.81 6.81 17.33; I84 2.00 3.08 17.38; I85 5.37 5.82 18.95; H86 4.12 8.26 17.29; H87 2.43 6.63 17.85"}, "run_times": ["relaxations with the learned potential PET-MAD and D3(BJ) (82 atoms): 18 s on 8 vCPUs (Intel Xeon).", "search for the step's paths with the learned potential PET-MAD and D3(BJ) (87 atoms): 1,077 s on 16 vCPUs (AMD EPYC).", "r²SCAN+rVV10 relaxation in our DFT code, with the learned potential PET-MAD choosing the steps, 3 runs (82 to 87 atoms): 106 to 211 s each on 16 vCPUs (AMD EPYC, Intel Xeon).", "r²SCAN+rVV10 single point in our DFT code, with a search for lower electronic states, 6 runs (82 to 87 atoms): 132 to 397 s each on 16 vCPUs (AMD EPYC, Intel Xeon).", "r²SCAN+rVV10 relaxation of a molecule in our DFT code, with the learned potential PET-MAD choosing the steps (5 atoms): 22 s on 8 vCPUs (AMD EPYC).", "r²SCAN+rVV10 single point of a molecule in our DFT code, with a search for lower electronic states (5 atoms): 25 s on 8 vCPUs (AMD EPYC).", "r²SCAN+rVV10 search for saddles and their ends in our DFT code, with the learned potential PET-MAD choosing the steps (87 atoms): 5,033 s on 16 vCPUs (Intel Xeon).", "rev-vdW-DF2 single point of a molecule in our DFT code, with a search for lower electronic states (5 atoms): 13 s on 8 vCPUs (AMD EPYC).", "RPBE single point of a molecule in our DFT code, with a search for lower electronic states (5 atoms): 8 s on 8 vCPUs (AMD EPYC).", "HSE06-D3(BJ) single point of a molecule in our DFT code, with a search for lower electronic states (5 atoms): 17 s on 8 vCPUs (AMD EPYC).", "rev-vdW-DF2 single point in our DFT code, with a search for lower electronic states (82 atoms): 182 s on 16 vCPUs (AMD EPYC).", "RPBE single point in our DFT code, with a search for lower electronic states (82 atoms): 160 s on 16 vCPUs (Intel Xeon).", "HSE06-D3(BJ) single point in our DFT code, with a search for lower electronic states (82 atoms): 23 s on one H200.", "rev-vdW-DF2 single points on 3 structures in our DFT code, with a search for lower electronic states (87 atoms): 267 s on 16 vCPUs (AMD EPYC).", "RPBE single points on 3 structures in our DFT code, with a search for lower electronic states (87 atoms): 265 s on 16 vCPUs (AMD EPYC).", "HSE06-D3(BJ) single points on 3 structures in our DFT code, with a search for lower electronic states (87 atoms): 7,090 s on 16 vCPUs (Intel Xeon).", "r²SCAN+rVV10 force constants by finite differences in our DFT code, 4 runs (82 to 87 atoms): 974 to 2,709 s each on 16 vCPUs (AMD EPYC, Intel Xeon).", "r²SCAN+rVV10 force constants by finite differences in our DFT code (5 atoms): 101 s on 8 vCPUs (AMD EPYC).", "single points of a molecule or a capped cluster in HSE06-D3(BJ), ωB97M-V, r²SCAN+rVV10, in a triple-zeta basis, in our DFT code, 5 runs (5 to 23 atoms): 6 to 58 s each on 8 vCPUs (AMD EPYC, Intel Xeon)."]}